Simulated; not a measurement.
{"formula": "BaSr3Zn8", "space_group": "P3m1", "property": "electric field gradients and quadrupole couplings", "method": {"name": "r²SCAN", "program": "dft", "known_error": "In our tests on 74 crystals, 83 quadrupole couplings of various elements lay typically 10% from the measured ones, and within 25% four times in five, though small ones can be far off."}, "notes": ["The gradients are for atoms at rest. Vzz is the tensor's principal value of largest size. A coupling is the size of eQVzz/h, for the isotope's tabulated quadrupole moment Q (Stone, IAEA, INDC(NDS)-0833, 2021). A site's number counts its element's sites in the structure's order."], "caution": "Some of these results are doubtful; see the notes after them.", "values": {"sites": {"Ba": {"Vzz_1e21_V_per_m2": 1.25, "asymmetry": 0.0, "isotope": "137Ba", "quadrupole_coupling_size_MHz": 7.11, "highest_NQR_line_MHz": 3.56}, "Sr1": {"Vzz_1e21_V_per_m2": 1.82, "asymmetry": 0.0, "isotope": "87Sr", "quadrupole_coupling_size_MHz": 13.4, "highest_NQR_line_MHz": 2.24}, "Sr2": {"Vzz_1e21_V_per_m2": 0.86, "asymmetry": 0.0, "isotope": "87Sr", "quadrupole_coupling_size_MHz": 6.32, "highest_NQR_line_MHz": 1.05}, "Sr3": {"Vzz_1e21_V_per_m2": null}, "Zn1": {"Vzz_1e21_V_per_m2": -1.66, "asymmetry": 0.0, "Vzz_axis": "along c", "isotope": "67Zn", "quadrupole_coupling_size_MHz": 4.9, "highest_NQR_line_MHz": 1.47}, "Zn2": {"Vzz_1e21_V_per_m2": -1.08, "asymmetry": 0.0, "Vzz_axis": "along c", "isotope": "67Zn", "quadrupole_coupling_size_MHz": 3.17, "highest_NQR_line_MHz": 0.952}, "Zn3": {"Vzz_1e21_V_per_m2": -2.17, "asymmetry": 0.11, "Vzz_axis": "at 27° to its shortest bond (to Zn)", "isotope": "67Zn", "quadrupole_coupling_size_MHz": 6.4, "highest_NQR_line_MHz": 1.91}, "Zn4": {"Vzz_1e21_V_per_m2": -1.23, "asymmetry": 0.24, "Vzz_axis": "at 85° to its shortest bond (to Zn)", "isotope": "67Zn", "quadrupole_coupling_size_MHz": 3.63, "highest_NQR_line_MHz": 1.08}}}, "structure": {"cell": {"a": 5.963, "c": 8.94}, "sites": [["Ba", "1a", 0, 0, 0], ["Sr", "1a", 0, 0, 0.4024], ["Sr", "1b", "1/3", "2/3", 0.5015], ["Sr", "1b", "1/3", "2/3", 0.9019], ["Zn", "1c", "2/3", "1/3", 0.4476], ["Zn", "1c", "2/3", "1/3", 0.9507], ["Zn", "3d", 0.5166, 0.4834, 0.2029], ["Zn", "3d", 0.8152, 0.1848, 0.697]], "relaxed_in": "r²SCAN", "starting_structure": "a calculated one from the Alexandria database"}, "ground_state": {"method": "r²SCAN", "program": "dft", "energy_above_hull_meV_per_atom": 56, "magnetic_order": "none"}, "notes_on_the_results": {"notes": ["In 10²¹ V/m², Vzz comes out as +0.1 (asymmetry 0.00) at Sr3. That isn't given as a value, since it changes much with the k-points.", "At Ba, Sr1 and Sr2, a coarser mesh of k-points may change the gradient by up to a quarter, or by 0.04 × 10²¹ V/m² where it is small."]}, "run_times": {"this_property": ["r²SCAN single point with electric field gradients, 2 runs (12 atoms): 24 s (847 k-points) and 24 s (450 k-points) on 16 vCPUs (Intel Xeon)."]}}